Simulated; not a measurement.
{"formula": "Cs2SrPuO4", "space_group": "P2/m", "property": "altermagnetism and spin splitting", "method": {"name": "r²SCAN+U (U = 1 eV on Pu)", "program": "dft", "known_error": "Its classing of a given order agreed with a second analysis for all 137 antiferromagnets in our tests, so it is as sure as the calculated order and structure."}, "notes": ["The values leave out spin–orbit coupling.", "The remaining notes are on the crystal's structure and ground state.", "The moments on plutonium are the spins alone, without the orbital moment, which opposes the spin and is usually as large or larger. The real moments on plutonium, and their order, may be quite different, or they may vanish.", "With spin–orbit coupling a gap in r²SCAN+U is usually too narrow, so it needn't be nearer the real one than the gap without.", "r²SCAN+U can choose the wrong magnetic order, or give one to a crystal that really has none."], "structure": {"cell": {"a": 6.376, "b": 3.679, "c": 7.187, "beta": 107.88}, "sites": [["Cs", "1a", 0, 0, 0], ["Cs", "1e", 0.5, 0.5, 0], ["Sr", "1f", 0, 0.5, 0.5], ["Pu", "1g", 0.5, 0, 0.5], ["O", "2m", 0.2646, 0, 0.6655], ["O", "2n", 0.2994, 0.5, 0.329]], "relaxed_in": "r²SCAN+U (U = 1 eV on Pu)", "starting_structure": "a calculated one from the Alexandria database"}, "values": {"is_altermagnet": false, "largest_spin_moment_within_a_sphere_μB": 3.56}, "ground_state": {"method": "r²SCAN+U", "program": "dft", "energy_above_hull_meV_per_atom": 0, "magnetic_order": "antiferromagnetic"}, "notes_on_the_results": {"notes": ["In the calculated order, spins are opposed in all of the Pu–Pu pairs at 3.68 Å. The real crystal's pattern can be another.", "It isn't an altermagnet, since a translation takes one spin's atoms to the other's, which makes the two spins' bands the same at every k-point. None of the orders that were searched is one."]}}